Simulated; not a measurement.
{"formula": "Ni3RuPt", "space_group": "P-1", "property": "electric field gradients and quadrupole couplings", "method": {"name": "r²SCAN", "program": "our DFT code", "known_error": "These runs use our DFT code's usual PAW data, as the ground state did."}, "notes": ["The gradients are for atoms at rest. Vzz is the tensor's principal value of largest size. A coupling is the size of eQVzz/h, for the isotope's tabulated quadrupole moment Q (Stone, IAEA, INDC(NDS)-0833, 2021). A site's number counts its element's sites in the structure's order.", "Spin–orbit coupling is left out, which can move the gradients at and beside Pt. In our tests it moved some heavy elements' by next to nothing, and Bi's in Bi₂Se₃ by over half.", "We haven't compared a gradient at Pt with measurement, so the known error doesn't cover it.", "The gradients are those of the magnetic state, whose order, uneven filling of the orbitals or slight distortion can give a site a gradient or an asymmetry that the structure's symmetry forbids. Where it makes a site's atoms differ, the largest is given. An NQR line leaves out the hyperfine field of that order, which would split it.", "The remaining notes are on the crystal's structure and ground state.", "The magnetic orders were compared without spin–orbit coupling, which is strong on Ru, and can change which is lowest.", "r²SCAN can give a metal moments that are too large, or that the real one lacks, and can choose the wrong order."], "caution": "Some of these results are doubtful; see the notes after them.", "values": {"sites": {"Ni1": {"Vzz_1e21_V_per_m2": 1.04, "asymmetry": 0.07, "isotope": "61Ni", "quadrupole_coupling_size_MHz": 4.08, "highest_NQR_line_MHz": 2.04}, "Ni2": {"Vzz_1e21_V_per_m2": -1.63, "asymmetry": 0.86, "isotope": "61Ni", "quadrupole_coupling_size_MHz": 6.4, "highest_NQR_line_MHz": 3.58}, "Ni3": {"Vzz_1e21_V_per_m2": 1.29, "asymmetry": 0.92, "isotope": "61Ni", "quadrupole_coupling_size_MHz": 5.06, "highest_NQR_line_MHz": 2.87}, "Ru": {"Vzz_1e21_V_per_m2": 3.4, "asymmetry": 0.47, "isotope": "101Ru", "quadrupole_coupling_size_MHz": 37.8, "highest_NQR_line_MHz": 10.9}, "Pt": {"Vzz_1e21_V_per_m2": -3.15, "asymmetry": 0.62, "Vzz_axis": "at 27° to its shortest bond (to Ni)"}}}, "structure": {"cell": {"a": 4.459, "b": 4.53, "c": 6.837, "alpha": 109.34, "beta": 102.81, "gamma": 99.16}, "sites": [["Ni", "2i", 0.2379, 0.3963, 0.0511], ["Ni", "2i", 0.2419, 0.0043, 0.247], ["Ni", "2i", 0.2525, 0.5976, 0.4503], ["Ru", "2i", 0.2569, 0.8047, 0.8578], ["Pt", "2i", 0.2618, 0.2082, 0.6535]], "relaxed_in": "r²SCAN", "starting_structure": "a calculated one from the Alexandria database"}, "ground_state": {"method": "r²SCAN", "program": "our DFT code", "energy_above_hull_meV_per_atom": 104, "magnetic_order": "ferromagnetic"}, "notes_on_the_results": {"notes": ["By Löwdin's projections in our DFT code, Pt's d orbitals hold 8.99 electrons, and dxy + dx²−y² − (dxz + dyz)/2 − dz² is 0.00, with z along the axis of Vzz. These counts move charge from anions to cations, so they compare only between sites with like neighbours, and to about 0.03 electron. A positive imbalance makes Vzz more positive, but uneven p orbitals, which aren't counted, often outweigh it.", "The gradient at Pt is what is left of large parts that cancel.", "The gradient at Ni1, Ni2 and Ni3 is less sure than the known error says. In our repeats of gradients over 0.3 × 10²¹ V/m² that passed our other checks, our DFT code's and VASP's sizes differed by over a quarter at 17 of 48 sites of Ni, against 4% of the sites of most other elements.", "At Ni1, Ni2, Ni3 and Ru, a coarser mesh of k-points may change the gradient by up to a quarter, or by 0.04 × 10²¹ V/m² where it is small.", "Where the asymmetry is near 1, Vzz's sign and axis say little."]}, "run_times": {"this_property": ["Our DFT code, r²SCAN single point with electric field gradients (10 atoms, 3,564 k-points, spin-polarised): 3.9 min on 60 vCPUs (Intel Xeon).", "Our DFT code, r²SCAN single point with electric field gradients on a coarser k-mesh as a check (10 atoms, 1,764 k-points, spin-polarised): 4.0 min on 16 vCPUs (Intel Xeon).", "Our DFT code, r²SCAN single point (10 atoms, 960 k-points, spin-polarised): 6.6 min on 16 vCPUs (Intel Xeon).", "Together these used 6.7 vCPU-hours."]}}